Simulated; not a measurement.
{"material": "P6₃/mmc Pr(0001) on P6₃/mmc Cr₂AlC(0001)", "family": "joints between two conductors", "design": {"substrate": "Cr2AlC", "film": "Pr", "fit": 1}, "method": "One abrupt interface between two stoichiometric slabs in vacuum, at 0 K, with the film strained to the substrate. Indices are on the axes of each space group's standard setting. Each crystal was relaxed beforehand in r²SCAN+rVV10 in VASP. The learned potential PET-MAD ranked its faces and endings, and with D3 chose the arrangement, and but for magnetic metals and some other magnets set the film's thinning and inner displacements and each slab's far face, which DFT holds as they are. r²SCAN+rVV10 in our DFT code (PAW, 480 eV, dipole correction) relaxed up to 6 Å on each side of the interface, and the same atoms of each slab alone, for up to three pairs of endings. The values are those of the pair with the highest work of separation less the cost of its two cuts, which is the potential's less what the bare slabs gain in DFT.", "check_against_measurements": {"summary": "The works were compared with published values for 30 pairs. The 6 pairs of solid elements, whose values rest on estimated surface energies, were 0.27 J/m² off (root mean square), but the 24 of a metal on a carbide, nitride or boride, mostly measured as liquid drops and then raised by 28% (the median by which the solid metals' calculated surface energies exceed their liquids' measured surface tensions), were 1.3 J/m² too high on average, and their differences hardly beat predicting none (1.15 against 1.26 J/m²). The work functions of 41 faces, nearly all of elements, were 0.31 eV off, and 0.11 eV too low on average. Works between other compounds, and the distance, are unchecked. About a fifth of the library was added after this comparison: most of its magnets, ordered alloys and semimetals, every crystal of over 24 atoms, and those with Pr, Nd or a noble gas.", "properties": {"work of separation": {"bar": "missed, with an error in a change of 1.18 J/m², against a bar of 0.45 and 1.44 for predicting no change", "least_change_taken_as_resolved": "1.45 J/m²"}, "contact potential": {"bar": "missed, with an error in a change of 0.41 eV, against a bar of 0.30 and 0.82 for predicting no change", "least_change_taken_as_resolved": "0.45 eV"}}}, "warnings": ["Cr₂AlC is taken to have no magnetic order, and so has no spin here, whether or not r²SCAN would give it a moment.", "The 4f electrons of Pr are held in the core, as for a trivalent atom, by pslibrary's PAW files with an added f projector that was set by agreement with VASP.", "Nothing tests how far the two crystals would react in time, or whether this interface could be grown. Other faces, endings or oxygen contents can give very different values."], "caution": "Some of these results are doubtful; see the notes after them.", "substrate": {"formula": "Cr2AlC", "space_group": "P6_3/mmc", "lattice_lengths_A": [2.824, 2.824, 12.603], "face": "(0001)", "cells_in_the_ending": 1, "outer_planes_before_relaxing": "Cr, C at 1.1 Å, Cr at 2.1 Å", "on_the_relaxed_bare_face": "each element's outermost atom lies at a depth of 0.0 Å for Cr, 1.0 Å for C and 4.2 Å for Al", "bare_work_function_eV": 4.72}, "film": {"formula": "Pr", "space_group": "P6_3/mmc", "lattice_lengths_A": [3.727, 3.727, 11.948], "face": "(0001)", "cells_in_the_ending": 1, "outer_planes_before_relaxing": "Pr, Pr at 3.0 Å", "note": "The lattice lengths are the unstrained crystal's, and the bare levels the strained film's.", "bare_work_function_eV": 3.36}, "fit": "4 cells of Pr(0001) on 7 of Cr₂AlC(0001), with [2-1-10] along [5-4-10], in 48.4 Å² and 72 atoms; the film is strained by +0.2% and +0.2% in the plane and −0.4% along its normal", "values": {"work_of_separation_J_per_m2": 3.16, "shortest_distance_across_A": 2.65, "contact_potential_eV": -1.36}, "standard_errors": {}, "definitions": {"work_of_separation_J_per_m2": "The energy to part the interface into two relaxed slabs, with the film still strained.", "shortest_distance_across_A": "The shortest distance between an atom of the substrate and one of the film.", "contact_potential_eV": "The film's work function less the substrate's, on the bare faces that join."}, "search": ["the learned potential PET-MAD, with D3's dispersion, relaxed 32 placings of 2 pairs of endings, and has a work of separation of 3.13 J/m² for this one", "Cr₂AlC ends, before relaxing and in one cell of its face, in Cr, C at 1.1 Å, Cr at 2.1 Å", "Pr ends, before relaxing and in one cell of its face, in Pr, Pr at 3.0 Å", "the potential has no spin, and was given La in place of Pr"], "other_endings": ["in the same DFT with Cr₂AlC ending in Al, Cr at 2.1 Å, which ranks 0.39 J/m² behind: contact potential −1.13 eV and work of separation 2.73 J/m², with a bare work function of 4.49 eV for Cr₂AlC and Pr–Al nearest across (its joined cell's furthest atom, of Al, moved 0.23 Å; less sure, for a rearranged bare slab)"], "bonding": "shortest distance across 2.65 Å (Pr–Cr, the film's atom first); contacts within 1.17 times their covalent radii and 0.7 Å of both atoms' shortest: Pr–Cr 22.7 per nm² at 2.65–3.38 Å", "structure": {"cell_A": [[-1.412, 7.338, 0.0], [-5.648, -4.892, 0.0], [0.0, 0.0, 35.84]], "symbols": "Al Cr C Cr Al Cr C Cr Al Cr C Cr Al Cr C Cr Al Cr C Cr Al Cr C Cr Al Cr C Cr Al Cr C Cr Al Cr C Cr Al Cr C Cr Al Cr C Cr Al Cr C Cr Al Cr C Cr Al Cr C Cr Pr Pr Pr Pr Pr Pr Pr Pr Pr Pr Pr Pr Pr Pr Pr Pr", "substrate_atoms": 56, "positions_from_the_learned_potential_A": [[-4.24, -0.81, 7.02], [-2.82, -1.63, 9.2], [-4.24, -2.44, 10.26], [-4.24, -0.81, 11.34], [-2.83, -1.63, 13.44], [-4.23, -0.82, 15.56], [-4.26, -2.45, 16.65], [-2.82, -1.68, 17.7], [-5.65, 1.64, 7.02], [-4.24, 0.82, 9.2], [-5.65, 0.0, 10.26], [-5.65, 1.63, 11.34], [-4.24, 0.81, 13.44], [-5.66, 1.63, 15.56], [-5.63, 0.03, 16.65], [-4.18, 0.81, 17.72], [-2.83, 1.64, 7.02], [-1.41, 0.82, 9.2], [-2.82, 0.0, 10.26], [-2.82, 1.63, 11.34], [-1.41, 0.81, 13.44], [-2.83, 1.61, 15.53], [-2.8, -0.02, 16.65], [-1.41, 0.86, 17.7], [-4.24, 4.08, 7.02], [-2.82, 3.26, 9.2], [-4.24, 2.45, 10.26], [-4.24, 4.08, 11.34], [-2.83, 3.26, 13.44], [-4.26, 4.07, 15.54], [-4.27, 2.42, 16.63], [-2.82, 3.25, 17.57], [-5.65, -3.26, 7.02], [-5.65, 3.26, 9.2], [-5.65, -4.89, 10.26], [-5.65, -3.26, 11.34], [-5.65, 3.26, 13.44], [-5.63, -3.28, 15.55], [-7.06, 2.44, 16.68], [-5.63, 3.26, 17.74], [-1.42, 4.08, 7.02], [-5.65, -1.63, 9.2], [-1.41, 2.45, 10.26], [-1.41, 4.08, 11.34], [-5.64, -1.63, 13.44], [-1.39, 4.09, 15.52], [-1.4, 2.44, 16.58], [-5.69, -1.61, 17.68], [-1.42, -0.81, 7.02], [-1.41, 5.71, 9.2], [-2.82, 4.9, 10.26], [-1.41, -0.81, 11.34], [-1.41, 5.71, 13.44], [-1.4, -0.8, 15.55], [-2.83, 4.9, 16.59], [-1.45, 5.68, 17.71], [-0.95, 2.91, 28.82], [-1.65, 0.88, 26.05], [-0.91, 2.71, 22.98], [-2.75, 3.42, 20.05], [-1.66, 6.58, 28.82], [-2.35, 4.54, 26.05], [-1.66, 6.39, 23.07], [-1.87, -0.29, 20.28], [-3.78, 0.46, 28.82], [-4.47, -1.57, 26.05], [-3.76, 0.3, 23.03], [-5.56, 1.11, 20.27], [-4.48, 4.13, 28.82], [-5.18, 2.1, 26.05], [-4.46, 3.97, 23.15], [-4.8, -2.44, 20.32]], "relaxed_positions_A": [[-4.24, -0.81, 7.02], [-2.82, -1.63, 9.2], [-4.24, -2.44, 10.26], [-4.24, -0.81, 11.34], [-2.82, -1.62, 13.42], [-4.24, -0.8, 15.51], [-4.23, -2.43, 16.58], [-2.82, -1.62, 17.63], [-5.65, 1.64, 7.02], [-4.24, 0.82, 9.2], [-5.65, 0.0, 10.26], [-5.65, 1.63, 11.34], [-4.25, 0.82, 13.41], [-5.65, 1.63, 15.53], [-5.64, 0.02, 16.63], [-4.18, 0.81, 17.64], [-2.83, 1.64, 7.02], [-1.41, 0.82, 9.2], [-2.82, 0.0, 10.26], [-2.82, 1.63, 11.34], [-1.41, 0.82, 13.42], [-2.84, 1.63, 15.48], [-2.81, -0.0, 16.56], [-1.41, 0.85, 17.58], [-4.24, 4.08, 7.02], [-2.82, 3.26, 9.2], [-4.24, 2.45, 10.26], [-4.24, 4.08, 11.34], [-2.82, 3.28, 13.42], [-4.24, 4.08, 15.5], [-4.26, 2.44, 16.59], [-2.82, 3.24, 17.58], [-5.65, -3.26, 7.02], [-5.65, 3.26, 9.2], [-5.65, -4.89, 10.26], [-5.65, -3.26, 11.34], [-5.64, 3.26, 13.42], [-5.63, -3.26, 15.49], [-7.05, 2.44, 16.61], [-5.64, 3.29, 17.66], [-1.42, 4.08, 7.02], [-5.65, -1.63, 9.2], [-1.41, 2.45, 10.26], [-1.41, 4.08, 11.34], [-5.64, -1.63, 13.42], [-1.4, 4.11, 15.5], [-1.41, 2.46, 16.53], [-5.67, -1.63, 17.6], [-1.42, -0.81, 7.02], [-1.41, 5.71, 9.2], [-2.82, 4.9, 10.26], [-1.41, -0.81, 11.34], [-1.4, 5.72, 13.41], [-1.39, -0.82, 15.5], [-2.83, 4.89, 16.58], [-1.44, 5.7, 17.67], [-1.09, 2.68, 28.94], [-1.78, 0.65, 26.17], [-1.14, 2.6, 23.18], [-2.75, 4.02, 20.15], [-1.8, 6.35, 28.94], [-2.49, 4.32, 26.17], [-1.78, 6.19, 23.12], [-1.75, 0.31, 20.15], [-3.91, 0.24, 28.94], [-4.61, -1.8, 26.17], [-3.83, 0.18, 23.08], [-5.42, 1.6, 20.11], [-4.62, 3.9, 28.94], [-5.31, 1.87, 26.17], [-4.73, 3.9, 23.12], [-4.78, -1.91, 20.15]], "largest_force_eV_per_A": 0.075}, "notes_on_the_results": {"warnings": ["The joined cell has rearranged, moving an atom of Pr in Pr by 3.6 Å, and another search could end elsewhere.", "Alone, the slab of Pr has rearranged, moving an atom of Pr by 2.1 Å, much as in the joined cell. Its bare levels are that slab's, and the work is measured against it."]}, "run_times": ["structure search with the learned potential PET-MAD and D3 (72 atoms): 123 s on 16 vCPUs (Intel Xeon).", "r²SCAN+rVV10 relaxation of a slab in our DFT code, 5 runs (56 to 72 atoms): 61 to 2,271 s each on 16 vCPUs (AMD EPYC, Intel Xeon).", "r²SCAN+rVV10 single point of a slab in our DFT code, 4 runs (56 to 72 atoms): 44 to 305 s each on 16 vCPUs (AMD EPYC, Intel Xeon).", "r²SCAN+rVV10 relaxation of a slab in our DFT code (16 atoms): 402 s on 16 vCPUs (Intel Xeon).", "r²SCAN+rVV10 single point of a slab in our DFT code (16 atoms): 147 s on 16 vCPUs (Intel Xeon)."]}